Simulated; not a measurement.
{"formula": "Na2LaBiS4", "space_group": "P2/m", "property": "spin–orbit splittings at the band edges", "method": {"name": "r²SCAN with spin–orbit coupling", "program": "dft", "known_error": "In our tests on 11 semiconductors with no atom heavier than tellurium, r²SCAN's split-off energies were typically 5% under the measured ones (in Carrier and Wei, arXiv:cond-mat/0403409), while its gaps are usually too narrow, and its spin splittings have had only one test against measurement (Sakano et al., arXiv:1205.3005)."}, "notes": ["The bands, and so the gap, were made self-consistent with spin–orbit coupling, with no atom moved.", "The crystal has an inversion, which with time reversal keeps every level twofold, so no band's spins are split.", "Coordinates of k are in the reciprocal axes of the conventional cell.", "The remaining notes are on the crystal's structure and ground state.", "Without spin–orbit coupling, the gap in r²SCAN+rVV10 of a compound of Pb, Bi or Po can be far wider than the real one, as it is in PbTe and Bi₂Te₃.", "With spin–orbit coupling a gap in r²SCAN+rVV10 is usually too narrow, so it needn't be nearer the real one than the gap without."], "values": {"r²SCAN_gap_without_the_coupling_eV": 2.21, "r²SCAN_gap_with_the_coupling_eV": 1.8, "valence_top_at": "zone-boundary point k = (0, 0.5, 0)", "conduction_bottom_at": "zone-boundary point k = (0, 0, 0.5)", "valence_spin_splitting_meV": 0, "valence_spin_splitting_coefficient_α_eV_Å": 0, "conduction_spin_splitting_meV": 0, "conduction_spin_splitting_coefficient_α_eV_Å": 0}, "structure": {"cell": {"a": 7.03, "b": 4.12, "c": 7.127, "beta": 109.74}, "sites": [["Na", "1a", 0, 0, 0], ["Na", "1f", 0, 0.5, 0.5], ["La", "1e", 0.5, 0.5, 0], ["Bi", "1g", 0.5, 0, 0.5], ["S", "2m", 0.2597, 0, 0.7484], ["S", "2n", 0.2594, 0.5, 0.2576]], "relaxed_in": "r²SCAN+rVV10", "starting_structure": "a calculated one from the Alexandria database"}, "ground_state": {"method": "r²SCAN+rVV10", "program": "dft", "energy_above_hull_meV_per_atom": 0, "magnetic_order": "none"}, "notes_on_the_results": {"notes": ["Without the coupling, neither edge is a threefold level that lies clear of the other bands, so no split-off energy is given."]}, "run_times": {"this_property": ["r²SCAN single point, 2 runs (8 atoms): 10 s (54 k-points) and 22 s (224 k-points) on 4 vCPUs (Intel Xeon).", "r²SCAN single point with band energies, 3 runs (8 atoms, 54 k-points): from 13 s (bands at 11 k-points) to 18 s (bands at 115 k-points) on 4 vCPUs (Intel Xeon), summing to 45 s.", "r²SCAN+SOC single point with band energies (8 atoms, 54 k-points, with a search for the band edges over many further k-points): 14 s on 16 vCPUs (Intel Xeon).", "Together these used 8.9 vCPU-minutes."]}}